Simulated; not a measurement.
{"material": "amorphous Fe₄₅Co₂₈Al₁₅Zr₁₂", "nominal_atomic_percent": {"Al": 15.0, "Co": 28.0, "Fe": 45.0, "Zr": 12.0}, "how_its_cells_were_made": "The learned potential PET-OMat-S 1.0 cooled 4 melts of about 100 atoms (starting temperature 1900 to 2200 K) at 21 to 24 K/ps, with its pressure corrected to DFT's, to 45% of their starting temperature, and then to 300 K in a few ps. VASP, in r²SCAN at one k-point, with collinear spin from a ferromagnetic start, then relaxed each glass's atoms and volume at 0 K. So fast a quench leaves more disorder than a real glass has, and the composition may really crystallise or unmix.", "cell": "Number 2 of 3. One cell's values scatter about the glass's.", "atoms_in_the_cell": {"Al": 15, "Co": 27, "Fe": 44, "Zr": 12}, "structure": {"method": "A learned potential's quench, relaxed in r²SCAN by VASP.", "cubic_cell_side_angstrom": 10.903, "positions_angstrom": {"Al": [[0.75, 9.86, 1.84], [0.78, 9.73, 6.13], [6.19, 4.76, 6.44], [4.94, 1.05, 6.07], [9.87, 10.09, 8.24], [6.2, 6.88, 1.47], [5.61, 9.47, 2.61], [2.89, 8.39, 4.93], [2.57, 1.45, 9.65], [9.83, 1.27, 10.32], [10.53, 3.22, 7.26], [6.9, 0.6, 1.2], [2.18, 6.6, 3.18], [4.94, 2.24, 10.6], [3.3, 4.45, 10.3]], "Co": [[1.11, 0.99, 0.54], [4.06, 10.42, 4.31], [0.61, 8.05, 9.07], [7.76, 5.29, 4.44], [6.7, 8.22, 10.07], [9.73, 5.23, 0.63], [3.47, 3.3, 1.62], [4.59, 7.49, 3.36], [3.44, 5.93, 5.23], [10.38, 0.01, 3.92], [0.4, 10.13, 10.25], [5.83, 4.21, 9.12], [1.5, 4.93, 1.57], [0.87, 5.72, 7.97], [7.52, 9.01, 1.26], [3.77, 9.83, 6.74], [6.49, 2.41, 7.34], [5.02, 6.41, 10.13], [7.62, 5.84, 10.48], [0.0, 7.0, 2.05], [4.01, 3.54, 5.77], [8.15, 10.41, 10.13], [6.18, 9.85, 5.12], [8.46, 8.08, 8.39], [2.97, 8.94, 2.45], [9.44, 8.85, 2.78], [7.8, 10.4, 3.32]], "Fe": [[10.16, 3.73, 9.57], [1.75, 3.58, 8.5], [9.43, 0.04, 1.49], [8.07, 6.58, 6.49], [4.36, 0.3, 8.55], [10.72, 2.73, 4.91], [1.89, 10.11, 8.31], [8.48, 3.39, 5.78], [10.05, 3.01, 1.25], [6.75, 1.22, 9.32], [3.61, 6.22, 1.22], [5.49, 4.57, 0.67], [2.78, 9.77, 10.47], [7.09, 7.6, 3.85], [4.44, 8.42, 0.6], [9.98, 0.89, 6.13], [2.77, 7.13, 9.66], [0.52, 8.45, 3.98], [0.44, 1.27, 8.47], [2.38, 4.12, 3.77], [6.59, 6.44, 8.38], [3.78, 2.1, 3.89], [4.49, 8.52, 8.77], [10.03, 5.29, 6.16], [8.08, 4.13, 8.13], [7.57, 0.97, 5.63], [2.38, 7.87, 7.3], [1.69, 7.83, 0.71], [7.57, 4.6, 2.16], [1.85, 10.64, 4.03], [1.15, 3.23, 10.88], [8.74, 1.65, 8.05], [10.44, 7.63, 6.99], [1.17, 6.57, 5.52], [9.5, 6.01, 8.86], [6.23, 2.9, 4.75], [0.79, 5.8, 10.35], [5.52, 10.25, 10.46], [5.91, 0.85, 3.61], [8.58, 6.71, 2.18], [1.57, 4.23, 6.0], [5.75, 2.69, 2.14], [4.18, 2.8, 8.08], [9.58, 7.03, 4.51]], "Zr": [[1.01, 1.98, 2.78], [6.72, 10.06, 7.75], [7.73, 3.13, 10.83], [9.62, 8.13, 0.01], [5.42, 7.61, 6.07], [2.05, 1.53, 6.32], [10.44, 4.81, 3.43], [8.81, 9.3, 5.51], [8.47, 2.11, 3.23], [5.09, 4.99, 3.49], [3.69, 5.55, 7.72], [3.62, 0.47, 1.63]]}}, "density": {"method": "The volume that VASP's r²SCAN gave after the learned potential's quench.", "known_error": "Against 31 measured amorphous metals it was 3% high on average, and its root-mean-square error in a change was 9%.", "g_per_cm3": 7.11}}